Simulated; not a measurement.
{"material": "NiGa on Cd₂SeTe(001)", "family": "semiconductors under one contact", "design": {"semiconductor": "Cd2SeTe", "face": "(001)", "contact": "NiGa"}, "name": "NiGa on Cd₂SeTe(001)", "semiconductor": "Cd2SeTe", "semiconductor_face": "(001)", "contact": "NiGa", "contact_structure": "CsCl type", "contact_space_group": "Pm-3m", "spin": "none, so any magnetic order is left out", "terminating_element": null, "segregated_element": null, "method": "Periodic cells of alternating semiconductor and contact, each with two interfaces and its own orientation of the contact, which takes the strain. The learned potential PET-MAD chose each cell's endings and arrangement. Our DFT code then relaxed all but the semiconductor's middle in r²SCAN (PAW, 480 eV). A barrier joins r²SCAN's Fermi level to the bulk's HSE06 band edges through the electrostatic potential in that middle, with spin–orbit coupling in the valence edge. It and the interface energy are means of the cell's two interfaces. The interface energy is against the bulk semiconductor and the strained contact, whose strain energy is the learned potential's, at the chemical potentials given, which are in the middle of any range that is left free, and against the pure element for any added atoms. That with no reservoir has each cell at the potentials that favour it least, of those that the two crystals allow with the difference between the two mixed elements held as given. A relaxation has settled once its forces are under 0.12 eV/Å and the next step promises under 0.03 eV, or once they are under 0.35 eV/Å and two steps have gained under 0.03 eV.", "check_against_measurements": {"summary": "The calculated electron barriers were compared with 84 published values, for cleanly laid metals and a few silicides on 16 semiconductors, and their difference between two semiconductors under one contact was 0.42 eV off (root mean square), or 0.38 eV without two partly finished cases. Diamond, SiC, GaN and ZnO were then set aside, as their barriers had been 0.6 to 1.2 eV off in separate checks of changing the contact, and on the other eleven it was 0.30 eV off, against 0.58 eV for predicting none, with barriers that were 0.16 eV too low on average, and nearly 0.4 eV on ZnS, ZnTe and CdTe. The difference between two contacts on one III–V crystal was worse than predicting none, and so was that between two nitrides or other such compounds on Si or Ge. On Ge, counting a later comparison, six of the seven contacts that were calculated under 0.35 eV measure 0.49 to 0.60. The ordered alloys, InAs, GaSb, AlSb, AlP, BP, BAs, BeTe, CdSe, the polar faces of CdS, compound contacts on any of these but Si and Ge, hole barriers, interface energies and the effect of changing the face are unchecked.", "properties": {"electron barrier": {"bar": "missed, with an error in a change of 0.42 eV, against a bar of 0.40 and 1.50 for predicting no change, once two partly finished cases are counted", "least_change_taken_as_resolved": "0.45 eV"}}, "failed": {"a barrier's change between two contacts on one III–V crystal": "an error in a change of 0.22 eV, against a bar of 0.40 and 0.17 for predicting no change", "a barrier's change between two nitrides or other such compounds on Si or Ge": "an error in a change of 0.36 eV, against a bar of 0.40 and 0.26 for predicting no change"}}, "notes": ["every interface is clean and at 0 K; the search lets the outer 3 to 4 Å of each crystal mix, which for a reactive metal can take up most or all of the contact, as that may be only 11 Å thick", "the search is short and can miss the lowest arrangement, and the barriers have no image lowering or band bending", "the k-mesh is shifted to leave out the zone's centre, so states at a band's very edge aren't sampled; a negative barrier means that the Fermi level lies in the band, and its size is rough", "VASP supplied the band edges' small steps from the k-mesh to the true extrema, and the spin–orbit shift", "the two mixed elements' chemical potentials differ as the energies of formation of CdSe and CdTe do, or as nearly as the contact allows", "Cd₂SeTe is an ordered crystal, which stands for the alloy with equal parts", "a parent compound's calculated gap is 0.2 to 0.4 eV too narrow, so this crystal's is probably narrower than the real alloy's"], "caution": "Some of these results are doubtful; see the notes after them.", "electron_barrier_eV": 0.35, "hole_barrier_eV": 0.75, "hse06_band_gap_eV": 1.1, "interface_energy_J_per_m2": 1.05, "interface_energy_with_no_reservoir_J_per_m2": 1.52, "values_are": "means over the cells", "cells_without_a_result": 0, "barrier_standard_error_eV": 0.12, "barrier_standard_error_is": "from the difference between a cell's two interfaces", "chemical_potentials_against_the_elements_eV": {"Cd": -0.55, "Se": -0.95, "Te": -0.55, "Ni": -0.36, "Ga": -0.36}, "cells": [{"contact_face": "(100)", "contact_strains_percent": [-1.1, -1.1], "area_angstrom2": 40.5, "formula": "Cd18Ga25Ni20Se10Te10", "electron_barrier_eV": 0.4, "hole_barrier_eV": 0.69, "interface_energy_J_per_m2": 1.01, "rough_electron_barriers_at_the_semiconductors_upper_and_lower_faces_from_the_field_in_its_middle_eV": [0.35, 0.45], "k_mesh": [4, 4, 1], "largest_force_eV_per_angstrom": 0.023, "relaxation_settled": true, "thickest_mixed_layer_angstrom": 0.0, "contact_atoms": 45, "contact_atoms_over_3.6_angstrom_from_the_semiconductors": 35, "structure_from_the_learned_potential": {"lattice_angstrom": [[4.5, 4.501, 0.0], [-4.5, 4.501, 0.0], [2.948, -0.06, 43.997]], "species": ["Ga", "Ga", "Ga", "Ga", "Ga", "Ni", "Ni", "Ni", "Ni", "Ni", "Ga", "Ga", "Ga", "Ga", "Ga", "Se", "Se", "Cd", "Cd", "Te", "Te", "Cd", "Cd", "Se", "Se", "Cd", "Cd", "Te", "Te", "Cd", "Cd", "Se", "Se", "Cd", "Cd", "Te", "Te", "Cd", "Cd", "Se", "Se", "Cd", "Cd", "Te", "Te", "Cd", "Cd", "Se", "Se", "Cd", "Cd", "Te", "Te", "Ga", "Ga", "Ga", "Ga", "Ga", "Ni", "Ni", "Ni", "Ni", "Ni", "Ga", "Ga", "Ga", "Ga", "Ga", "Ni", "Ni", "Ni", "Ni", "Ni", "Ga", "Ga", "Ga", "Ga", "Ga", "Ni", "Ni", "Ni", "Ni", "Ni"], "cartesian_positions_angstrom": [[-2.438, 3.248, -18.899], [1.19, 5.102, -18.897], [0.305, 2.343, -18.894], [3.9, 4.125, -18.891], [-1.468, 5.964, -18.895], [2.106, 3.258, -17.479], [-3.314, 5.026, -17.472], [-0.571, 4.145, -17.476], [2.972, 5.994, -17.452], [0.28, 6.892, -17.101], [-1.556, 5.893, -15.997], [1.203, 5.015, -15.959], [0.28, 2.341, -15.944], [3.836, 4.24, -15.94], [-2.368, 3.295, -15.931], [2.438, 4.604, -13.85], [-1.803, 4.446, -13.824], [1.052, 2.173, -13.43], [2.191, 6.753, -12.064], [-0.357, 6.762, -11.105], [0.148, 2.245, -10.806], [0.025, 4.667, -9.287], [0.025, 8.84, -9.267], [2.255, 4.514, -7.8], [-2.236, 4.488, -7.8], [-2.25, 6.751, -6.324], [2.25, 6.751, -6.324], [0.0, 6.751, -4.631], [0.0, 2.25, -4.631], [0.0, 0.0, -2.94], [0.0, 4.501, -2.94], [2.25, 4.501, -1.47], [-2.25, 4.501, -1.47], [-2.25, 6.751, 0.0], [2.25, 6.751, 0.0], [0.0, 6.751, 1.693], [0.0, 2.25, 1.693], [0.0, 0.0, 3.384], [0.0, 4.501, 3.384], [2.25, 4.501, 4.854], [-2.25, 4.501, 4.854], [-2.25, 6.751, 6.324], [2.25, 6.751, 6.324], [-0.007, 6.732, 8.02], [0.007, 2.238, 8.018], [0.137, 4.476, 9.714], [4.383, 4.48, 9.703], [-2.248, 4.408, 11.091], [2.263, 4.727, 11.29], [2.266, 2.316, 12.076], [-2.328, 3.697, 13.646], [0.019, 6.221, 13.965], [0.03, 1.922, 13.991], [-2.165, 4.114, 16.271], [-1.221, 6.76, 16.289], [0.51, 3.178, 16.316], [-0.298, 0.529, 16.329], [1.411, 5.934, 16.364], [2.361, 4.085, 17.526], [-3.028, 5.912, 17.808], [-1.267, 2.296, 17.823], [-0.366, 4.963, 17.813], [0.528, 7.708, 17.815], [-0.379, 0.494, 19.246], [0.578, 3.2, 19.246], [1.45, 5.858, 19.246], [-1.256, 6.821, 19.243], [-2.167, 4.091, 19.247], [-1.269, 2.279, 20.698], [2.354, 4.09, 20.771], [-3.039, 5.916, 20.694], [0.525, 7.699, 20.697], [-0.348, 4.984, 20.69], [0.55, 3.197, 22.172], [-0.333, 0.49, 22.172], [-1.248, 6.784, 22.194], [-2.165, 4.109, 22.154], [1.422, 5.892, 22.172], [-1.263, 2.3, 23.554], [2.363, 4.112, 23.662], [-3.067, 5.908, 23.658], [0.565, 7.687, 23.65], [-0.374, 4.972, 23.654]]}, "structure_relaxed_in_r2scan": {"lattice_angstrom": [[4.5, 4.501, 0.0], [-4.5, 4.501, 0.0], [2.958, -0.063, 43.969]], "species": ["Ga", "Ga", "Ga", "Ga", "Ga", "Ni", "Ni", "Ni", "Ni", "Ni", "Ga", "Ga", "Ga", "Ga", "Ga", "Se", "Se", "Cd", "Cd", "Te", "Te", "Cd", "Cd", "Se", "Se", "Cd", "Cd", "Te", "Te", "Cd", "Cd", "Se", "Se", "Cd", "Cd", "Te", "Te", "Cd", "Cd", "Se", "Se", "Cd", "Cd", "Te", "Te", "Cd", "Cd", "Se", "Se", "Cd", "Cd", "Te", "Te", "Ga", "Ga", "Ga", "Ga", "Ga", "Ni", "Ni", "Ni", "Ni", "Ni", "Ga", "Ga", "Ga", "Ga", "Ga", "Ni", "Ni", "Ni", "Ni", "Ni", "Ga", "Ga", "Ga", "Ga", "Ga", "Ni", "Ni", "Ni", "Ni", "Ni"], "cartesian_positions_angstrom": [[-2.443, 3.24, -18.891], [1.188, 5.104, -18.885], [0.306, 2.338, -18.884], [3.899, 4.128, -18.883], [-1.474, 5.969, -18.89], [2.105, 3.264, -17.467], [-3.305, 5.022, -17.471], [-0.578, 4.148, -17.486], [2.976, 5.989, -17.447], [0.292, 6.884, -17.113], [-1.545, 5.894, -16.01], [1.207, 5.024, -15.966], [0.284, 2.34, -15.964], [3.849, 4.233, -15.958], [-2.362, 3.302, -15.941], [2.447, 4.58, -13.855], [-1.811, 4.46, -13.826], [1.001, 2.175, -13.429], [2.182, 6.718, -12.066], [-0.351, 6.768, -11.087], [0.122, 2.254, -10.784], [0.031, 4.675, -9.268], [0.034, 8.847, -9.254], [2.265, 4.512, -7.79], [-2.228, 4.491, -7.789], [-2.25, 6.751, -6.324], [2.25, 6.751, -6.324], [0.0, 6.751, -4.631], [0.0, 2.25, -4.631], [0.0, 0.0, -2.94], [0.0, 4.501, -2.94], [2.25, 4.501, -1.47], [-2.25, 4.501, -1.47], [-2.25, 6.751, 0.0], [2.25, 6.751, 0.0], [0.0, 6.751, 1.693], [0.0, 2.25, 1.693], [0.0, 0.0, 3.384], [0.0, 4.501, 3.384], [2.25, 4.501, 4.854], [-2.25, 4.501, 4.854], [-2.25, 6.751, 6.324], [2.25, 6.751, 6.324], [-0.006, 6.725, 8.016], [0.007, 2.231, 8.017], [0.128, 4.472, 9.717], [4.385, 4.469, 9.707], [-2.251, 4.396, 11.081], [2.262, 4.725, 11.274], [2.224, 2.309, 12.038], [-2.336, 3.737, 13.67], [0.003, 6.251, 13.978], [0.017, 1.933, 14.007], [-2.166, 4.115, 16.288], [-1.214, 6.769, 16.305], [0.524, 3.17, 16.332], [-0.31, 0.532, 16.347], [1.406, 5.918, 16.372], [2.359, 4.085, 17.544], [-3.028, 5.912, 17.809], [-1.256, 2.297, 17.827], [-0.37, 4.967, 17.819], [0.537, 7.701, 17.819], [-0.368, 0.493, 19.249], [0.578, 3.204, 19.247], [1.453, 5.858, 19.248], [-1.256, 6.817, 19.242], [-2.167, 4.096, 19.251], [-1.264, 2.282, 20.676], [2.362, 4.088, 20.77], [-3.038, 5.926, 20.68], [0.525, 7.693, 20.678], [-0.346, 4.98, 20.673], [0.556, 3.197, 22.166], [-0.329, 0.489, 22.166], [-1.238, 6.779, 22.186], [-2.166, 4.112, 22.141], [1.425, 5.888, 22.163], [-1.259, 2.299, 23.532], [2.37, 4.1, 23.675], [-3.059, 5.902, 23.654], [0.568, 7.693, 23.649], [-0.362, 4.965, 23.654]]}}, {"contact_face": "(100)", "contact_strains_percent": [4.3, 4.2], "area_angstrom2": 81.0, "formula": "Cd36Ga45Ni41Se20Te20", "electron_barrier_eV": 0.3, "hole_barrier_eV": 0.8, "interface_energy_J_per_m2": 1.09, "rough_electron_barriers_at_the_semiconductors_upper_and_lower_faces_from_the_field_in_its_middle_eV": [0.07, 0.52], "k_mesh": [4, 4, 1], "largest_force_eV_per_angstrom": 0.058, "relaxation_settled": true, "thickest_mixed_layer_angstrom": 0.0, "contact_atoms": 86, "contact_atoms_over_3.6_angstrom_from_the_semiconductors": 68, "structure_from_the_learned_potential": {"lattice_angstrom": [[9.0, 0.0, 0.0], [0.0, 9.002, 0.0], [-2.029, -1.953, 44.257]], "species": ["Ga", "Ga", "Ga", "Ga", "Ga", "Ga", "Ga", "Ga", "Ga", "Ni", "Ni", "Ni", "Ni", "Ni", "Ni", "Ni", "Ni", "Ni", "Ga", "Ga", "Ga", "Ga", "Ga", "Ga", "Ga", "Ga", "Ga", "Ni", "Se", "Se", "Se", "Se", "Cd", "Cd", "Cd", "Cd", "Te", "Te", "Te", "Te", "Cd", "Cd", "Cd", "Cd", "Se", "Se", "Se", "Se", "Cd", "Cd", "Cd", "Cd", "Te", "Te", "Te", "Te", "Cd", "Cd", "Cd", "Cd", "Se", "Se", "Se", "Se", "Cd", "Cd", "Cd", "Cd", "Te", "Te", "Te", "Te", "Cd", "Cd", "Cd", "Cd", "Se", "Se", "Se", "Se", "Cd", "Cd", "Cd", "Cd", "Te", "Te", "Te", "Te", "Cd", "Cd", "Cd", "Cd", "Se", "Se", "Se", "Se", "Cd", "Cd", "Cd", "Cd", "Te", "Te", "Te", "Te", "Ni", "Ni", "Ni", "Ni", "Ga", "Ga", "Ga", "Ga", "Ga", "Ga", "Ga", "Ga", "Ga", "Ni", "Ni", "Ni", "Ni", "Ni", "Ni", "Ni", "Ni", "Ni", "Ga", "Ga", "Ga", "Ga", "Ga", "Ga", "Ga", "Ga", "Ga", "Ni", "Ni", "Ni", "Ni", "Ni", "Ni", "Ni", "Ni", "Ni", "Ga", "Ga", "Ga", "Ga", "Ga", "Ga", "Ga", "Ga", "Ga", "Ni", "Ni", "Ni", "Ni", "Ni", "Ni", "Ni", "Ni", "Ni"], "cartesian_positions_angstrom": [[3.998, 8.19, -19.011], [0.828, 2.113, -18.992], [0.987, 8.105, -18.975], [0.977, 5.265, -18.966], [7.047, 2.194, -18.952], [3.926, 2.227, -18.944], [6.82, 8.089, -18.93], [3.916, 5.069, -18.933], [6.9, 5.206, -18.902], [2.429, 0.696, -17.733], [5.471, 0.766, -17.686], [2.317, 3.578, -17.67], [8.412, 0.43, -17.659], [8.472, 3.868, -17.614], [2.528, 6.698, -17.604], [5.474, 3.63, -17.505], [5.342, 6.552, -17.388], [8.453, 6.665, -17.361], [3.959, 8.296, -16.368], [0.868, 2.153, -16.308], [7.028, 2.184, -16.274], [0.999, 5.172, -16.204], [1.074, 8.175, -16.199], [6.85, 8.156, -16.187], [3.86, 5.054, -16.158], [3.95, 2.114, -16.113], [6.981, 5.141, -16.096], [8.437, 0.8, -15.017], [2.327, 4.812, -14.161], [1.396, 8.94, -13.876], [6.533, 8.879, -13.861], [6.362, 4.604, -13.853], [3.247, 2.038, -13.564], [7.225, 2.341, -12.658], [2.054, 6.797, -12.414], [6.783, 6.714, -12.356], [4.712, 2.236, -11.151], [0.496, 2.268, -11.089], [4.385, 6.798, -10.874], [8.93, 6.7, -10.645], [4.437, 4.432, -9.343], [8.986, 0.185, -9.296], [4.478, 0.105, -9.273], [8.964, 4.262, -9.214], [6.741, 9.028, -7.81], [6.687, 4.472, -7.813], [2.247, 0.023, -7.79], [2.254, 4.48, -7.784], [6.75, 6.751, -6.324], [6.75, 2.25, -6.324], [2.25, 6.751, -6.324], [2.25, 2.25, -6.324], [0.0, 6.751, -4.631], [0.0, 2.25, -4.631], [4.5, 6.751, -4.631], [4.5, 2.25, -4.631], [0.0, 0.0, -2.94], [0.0, 4.501, -2.94], [4.5, 0.0, -2.94], [4.5, 4.501, -2.94], [6.75, 9.002, -1.47], [6.75, 4.501, -1.47], [2.25, 0.0, -1.47], [2.25, 4.501, -1.47], [6.75, 6.751, 0.0], [6.75, 2.25, 0.0], [2.25, 6.751, 0.0], [2.25, 2.25, 0.0], [0.0, 6.751, 1.693], [0.0, 2.25, 1.693], [4.5, 6.751, 1.693], [4.5, 2.25, 1.693], [0.0, 0.0, 3.384], [0.0, 4.501, 3.384], [4.5, 0.0, 3.384], [4.5, 4.501, 3.384], [6.75, 9.002, 4.854], [6.75, 4.501, 4.854], [2.25, 0.0, 4.854], [2.25, 4.501, 4.854], [6.75, 6.751, 6.324], [6.75, 2.25, 6.324], [2.25, 6.751, 6.324], [2.25, 2.25, 6.324], [-0.0, 6.784, 8.032], [-0.002, 2.211, 8.037], [4.502, 6.81, 7.999], [4.499, 2.212, 8.028], [4.504, 4.53, 9.591], [0.051, 4.499, 9.655], [4.548, 8.994, 9.771], [8.935, -0.002, 9.785], [6.744, 4.541, 11.056], [2.31, 4.474, 11.133], [2.254, 8.911, 11.219], [6.724, 8.984, 11.354], [2.396, 2.172, 12.562], [6.697, 2.372, 12.603], [2.159, 6.637, 12.692], [6.693, 6.582, 12.757], [0.098, 2.817, 14.018], [4.541, 2.625, 14.471], [4.399, 6.699, 14.435], [8.932, 6.713, 14.472], [0.431, 4.598, 15.908], [3.581, 4.704, 15.921], [6.403, 1.691, 16.025], [0.187, 1.906, 16.244], [7.932, 0.095, 17.042], [2.056, 3.15, 17.064], [4.907, 0.161, 17.076], [1.956, 6.13, 17.092], [1.768, 0.378, 17.149], [8.002, 6.155, 17.137], [4.834, 6.345, 17.161], [7.696, 3.408, 17.221], [4.981, 3.21, 17.239], [6.562, 7.61, 18.407], [3.203, 7.899, 18.373], [6.287, 4.923, 18.56], [0.484, 4.641, 18.553], [3.474, 4.592, 18.548], [0.455, 7.649, 18.539], [3.523, 1.652, 18.585], [6.423, 1.602, 18.592], [0.222, 1.821, 18.701], [4.768, 6.325, 19.869], [4.972, 3.185, 19.921], [4.956, 0.106, 19.852], [1.97, 6.204, 19.839], [1.948, 3.12, 19.867], [1.827, 0.303, 19.892], [7.984, 6.174, 19.906], [7.791, 3.343, 19.913], [7.919, 0.116, 19.876], [3.394, 4.64, 21.215], [3.509, 1.651, 21.269], [3.337, 7.833, 21.228], [0.523, 4.674, 21.23], [0.251, 1.766, 21.26], [0.46, 7.681, 21.26], [6.291, 4.848, 21.245], [6.445, 1.667, 21.239], [6.41, 7.615, 21.24], [4.78, 6.228, 22.599], [4.926, 3.218, 22.593], [4.995, 0.188, 22.604], [1.969, 6.225, 22.575], [1.914, 3.11, 22.583], [1.862, 0.289, 22.59], [7.959, 6.166, 22.59], [7.871, 3.323, 22.581], [7.859, 0.14, 22.593], [3.349, 4.606, 23.95], [3.484, 1.683, 23.951], [3.406, 7.839, 23.922], [0.523, 4.705, 23.919], [0.276, 1.694, 23.903], [0.429, 7.724, 23.893], [6.334, 4.756, 23.959], [6.443, 1.825, 23.94], [6.371, 7.546, 23.95]]}, "structure_relaxed_in_r2scan": {"lattice_angstrom": [[9.0, 0.0, 0.0], [0.0, 9.002, 0.0], [-2.02, -1.96, 44.306]], "species": ["Ga", "Ga", "Ga", "Ga", "Ga", "Ga", "Ga", "Ga", "Ga", "Ni", "Ni", "Ni", "Ni", "Ni", "Ni", "Ni", "Ni", "Ni", "Ga", "Ga", "Ga", "Ga", "Ga", "Ga", "Ga", "Ga", "Ga", "Ni", "Se", "Se", "Se", "Se", "Cd", "Cd", "Cd", "Cd", "Te", "Te", "Te", "Te", "Cd", "Cd", "Cd", "Cd", "Se", "Se", "Se", "Se", "Cd", "Cd", "Cd", "Cd", "Te", "Te", "Te", "Te", "Cd", "Cd", "Cd", "Cd", "Se", "Se", "Se", "Se", "Cd", "Cd", "Cd", "Cd", "Te", "Te", "Te", "Te", "Cd", "Cd", "Cd", "Cd", "Se", "Se", "Se", "Se", "Cd", "Cd", "Cd", "Cd", "Te", "Te", "Te", "Te", "Cd", "Cd", "Cd", "Cd", "Se", "Se", "Se", "Se", "Cd", "Cd", "Cd", "Cd", "Te", "Te", "Te", "Te", "Ni", "Ni", "Ni", "Ni", "Ga", "Ga", "Ga", "Ga", "Ga", "Ga", "Ga", "Ga", "Ga", "Ni", "Ni", "Ni", "Ni", "Ni", "Ni", "Ni", "Ni", "Ni", "Ga", "Ga", "Ga", "Ga", "Ga", "Ga", "Ga", "Ga", "Ga", "Ni", "Ni", "Ni", "Ni", "Ni", "Ni", "Ni", "Ni", "Ni", "Ga", "Ga", "Ga", "Ga", "Ga", "Ga", "Ga", "Ga", "Ga", "Ni", "Ni", "Ni", "Ni", "Ni", "Ni", "Ni", "Ni", "Ni"], "cartesian_positions_angstrom": [[4.001, 8.211, -19.029], [0.804, 2.089, -19.002], [1.006, 8.108, -18.986], [0.988, 5.286, -18.966], [7.072, 2.181, -18.958], [3.907, 2.255, -18.963], [6.76, 8.115, -18.918], [3.892, 5.052, -18.942], [6.887, 5.201, -18.884], [2.437, 0.709, -17.747], [5.459, 0.845, -17.682], [2.263, 3.569, -17.686], [8.405, 0.356, -17.661], [8.476, 3.916, -17.605], [2.557, 6.702, -17.615], [5.502, 3.618, -17.515], [5.324, 6.479, -17.385], [8.437, 6.679, -17.412], [3.994, 8.294, -16.397], [0.83, 2.138, -16.33], [7.068, 2.188, -16.294], [0.983, 5.218, -16.212], [1.101, 8.17, -16.208], [6.8, 8.141, -16.19], [3.843, 5.01, -16.191], [3.925, 2.119, -16.138], [6.979, 5.154, -16.086], [8.417, 0.742, -15.035], [2.315, 4.812, -14.177], [1.389, 8.93, -13.877], [6.5, 8.898, -13.846], [6.422, 4.594, -13.834], [3.269, 2.017, -13.571], [7.228, 2.322, -12.594], [2.074, 6.793, -12.404], [6.813, 6.729, -12.346], [4.704, 2.236, -11.127], [0.513, 2.281, -11.049], [4.408, 6.797, -10.866], [8.954, 6.707, -10.622], [4.437, 4.437, -9.329], [8.995, 0.186, -9.274], [4.482, 0.098, -9.257], [8.964, 4.279, -9.186], [6.746, 9.028, -7.8], [6.683, 4.473, -7.801], [2.254, 0.022, -7.773], [2.259, 4.482, -7.767], [6.75, 6.751, -6.324], [6.75, 2.25, -6.324], [2.25, 6.751, -6.324], [2.25, 2.25, -6.324], [0.0, 6.751, -4.631], [0.0, 2.25, -4.631], [4.5, 6.751, -4.631], [4.5, 2.25, -4.631], [0.0, 0.0, -2.94], [0.0, 4.501, -2.94], [4.5, 0.0, -2.94], [4.5, 4.501, -2.94], [6.75, 9.002, -1.47], [6.75, 4.501, -1.47], [2.25, 0.0, -1.47], [2.25, 4.501, -1.47], [6.75, 6.751, 0.0], [6.75, 2.25, 0.0], [2.25, 6.751, 0.0], [2.25, 2.25, 0.0], [0.0, 6.751, 1.693], [0.0, 2.25, 1.693], [4.5, 6.751, 1.693], [4.5, 2.25, 1.693], [0.0, 0.0, 3.384], [0.0, 4.501, 3.384], [4.5, 0.0, 3.384], [4.5, 4.501, 3.384], [6.75, 9.002, 4.854], [6.75, 4.501, 4.854], [2.25, 0.0, 4.854], [2.25, 4.501, 4.854], [6.75, 6.751, 6.324], [6.75, 2.25, 6.324], [2.25, 6.751, 6.324], [2.25, 2.25, 6.324], [0.002, 6.783, 8.033], [-0.001, 2.21, 8.036], [4.503, 6.81, 7.995], [4.5, 2.21, 8.027], [4.493, 4.531, 9.598], [0.058, 4.497, 9.664], [4.557, 8.991, 9.779], [8.937, -0.002, 9.794], [6.744, 4.546, 11.033], [2.309, 4.448, 11.132], [2.26, 8.885, 11.207], [6.732, 8.985, 11.353], [2.382, 2.13, 12.572], [6.688, 2.381, 12.586], [2.163, 6.607, 12.692], [6.688, 6.568, 12.754], [0.091, 2.812, 14.02], [4.551, 2.611, 14.452], [4.408, 6.733, 14.417], [8.922, 6.732, 14.473], [0.405, 4.59, 15.895], [3.627, 4.701, 15.879], [6.385, 1.671, 16.029], [0.159, 1.936, 16.256], [7.945, 0.091, 17.048], [2.065, 3.172, 17.041], [4.917, 0.143, 17.095], [1.969, 6.103, 17.078], [1.774, 0.428, 17.124], [8.001, 6.147, 17.12], [4.813, 6.374, 17.141], [7.669, 3.433, 17.207], [4.995, 3.216, 17.219], [6.59, 7.606, 18.402], [3.16, 7.927, 18.347], [6.251, 4.962, 18.544], [0.497, 4.639, 18.568], [3.489, 4.558, 18.553], [0.461, 7.65, 18.522], [3.577, 1.662, 18.592], [6.428, 1.577, 18.592], [0.17, 1.842, 18.709], [4.743, 6.331, 19.849], [4.997, 3.19, 19.911], [4.964, 0.097, 19.842], [1.988, 6.198, 19.816], [1.947, 3.105, 19.843], [1.813, 0.337, 19.863], [7.984, 6.164, 19.89], [7.772, 3.362, 19.901], [7.918, 0.111, 19.871], [3.408, 4.609, 21.217], [3.547, 1.659, 21.275], [3.312, 7.872, 21.193], [0.549, 4.674, 21.222], [0.218, 1.784, 21.275], [0.481, 7.671, 21.235], [6.255, 4.868, 21.265], [6.456, 1.68, 21.249], [6.412, 7.582, 21.218], [4.754, 6.23, 22.614], [4.934, 3.222, 22.623], [5.018, 0.182, 22.611], [1.991, 6.223, 22.576], [1.924, 3.102, 22.597], [1.862, 0.31, 22.596], [7.959, 6.16, 22.601], [7.856, 3.353, 22.602], [7.84, 0.118, 22.6], [3.35, 4.572, 24.02], [3.529, 1.676, 23.987], [3.407, 7.886, 23.934], [0.558, 4.708, 23.93], [0.227, 1.684, 23.908], [0.446, 7.728, 23.893], [6.3, 4.76, 24.058], [6.454, 1.857, 23.988], [6.354, 7.497, 23.987]]}}], "notes_on_the_results": {"notes": ["in cells 1 and 2 the two interfaces together are rich in the semiconductor's anions, as the search could choose among a face's endings and add atoms; a real contact with fewer to draw on could have another barrier", "at electron barriers under 0.14 eV the Fermi level is inside r²SCAN's own conduction band, whose electrons may hold the barrier up", "the search could add or remove atoms at the chemical potentials given, as if from a reservoir, and the interface energy includes what that gained; had the two crystals been their only source, with pure elements left over or the alloy's proportions shifted, the same cells would give 1.52 J/m², or less if those elements reacted in turn", "along (001) this ordered alloy is a stack of pure planes, and the search tried only three of each face's four endings, so which parent compound's layer meets the contact, and a surplus of up to a plane, may come from that limit or from only a slight preference"]}, "run_times": ["structure search with the learned potential PET-MAD, 2 runs (83 to 162 atoms): 372 to 1,049 s each on 16 vCPUs (AMD EPYC).", "r²SCAN relaxation in our DFT code, 2 runs (83 to 162 atoms): 72 to 375 s each on 16 vCPUs (AMD EPYC).", "r²SCAN single point in our DFT code (83 atoms): 466 s on 16 vCPUs (AMD EPYC).", "r²SCAN single point in our DFT code (162 atoms): 311 s on 60 vCPUs (AMD EPYC)."]}